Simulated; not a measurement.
{"what": "Modifying a surface, as before an etch: added HBr, on bare 4H-SiC(11-20)", "coverage": "8 HBr molecules in the cell, which is 7.5 per nm², or 4 for each (1×1) cell of the unreconstructed face", "series": "The coverage changes, through 1, 4, 8, 12 and 16 in the cell.", "method": "Plane-wave PAW DFT in our DFT code, with a smooth cutoff centred on 570 eV, a Γ-centred 3×3 mesh, a dipole correction, and Gaussian smearing of 0.02 eV, extrapolated to zero. Slabs and gases were relaxed in r²SCAN+rVV10. RPBE, rev-vdW-DF2 and HSE06 are single points on the r²SCAN+rVV10 structures and lattice, and of those only rev-vdW-DF2 has dispersion. The cell keeps the untreated lattice, so a modified layer can be strained. Energies have no zero-point, thermal or spin–orbit terms, and none is a barrier. Each slab's energy had a search for lower electronic states, spin-polarised ones included (a lighter one in HSE06). Each gas is the lowest of a few shapes, in each functional's own lowest spin, which needn't be the measured ground state.", "starting_surface": "C₅₆Si₅₆, over 107.2 Å². The slab was cut from the bulk crystal, with 7 atomic layers and a bare, relaxed back. The lowest 3 are held. The best arrangements from annealing with the learned potential PET-MAD-S were at most 0.01 eV lower in DFT.", "search": "Basin hopping with short anneals, on the learned potentials PET-MAD-XS and PET-MAD-S (1.6), which have no spin, tried 20,645 structures, with the added atoms on the surface, in its bonds and beneath it. The lowest structures at a neighbouring coverage (after a further search) and with other added elements were also tried here, first on a learned potential. The surface's own atoms could move, but none was added or lost. A structure didn't count if a molecule had come off (but for a hydride that hydrogen bonds hold), if two like added atoms had bonded, if one lay among the held atoms, or if it stood over 6 Å above the starting top. DFT calculated 16 of them and relaxed 2, with PET-MAD-S choosing the optimiser's steps. The lowest in this cell needn't be the real surface's form, nor one that it can reach.", "known_errors": "This kind's check against measurements passed for structures, and missed for energies and levels. In r²SCAN+rVV10, 25 bond lengths of adatoms on metals, Si and Ge were off by a mean 1.3% (0.03 Å), and the commonest site was right in all 30 layers, though for I on Ni(100) the lowest structure was a rebuilt one, and not the measured overlayer. It overbound H, O, Cl and I on metals by a mean 12% of the bond to the free atom (0.41 eV in 14 cases, against a mark of 8%), and by 28% in the four with a halogen. On those 14, rev-vdW-DF2 erred by 12% and RPBE by 5%. They take the lowest calculated coverage, which can be below the measured one. In r²SCAN+rVV10, eight changes of a work function, ionisation energy or electron affinity were off by a mean 38% (0.51 eV, against a mark of 25%), and 11 of 12 measured signs were right. The largest error was 87% (2.6 eV), for O on diamond, where the search found a rebuilt layer that the real surface needn't have. No binding energy was checked on a semiconductor. Against nine measured enthalpies of reactions among main-group gases, the bare electronic energies were off by a mean 2% (0.16 eV) in r²SCAN+rVV10, 8% in RPBE, 5% in rev-vdW-DF2 and 2% in HSE06. Against four of tungsten's fluorides, which also lack spin–orbit coupling, r²SCAN+rVV10 overbound by a mean 7% (0.9 eV). Removal energies haven't been checked against measurements, and aren't etch rates. They can jump by several eV between coverages, with how well the hole heals. Of about 1,600 whose remaining atoms another calculation also reached, a fifth were over 10% lower with the rest in its lowest known form. RPBE's removal energies can be far below the others'. In one test each on Si, TiN and HfO₂, relaxing the slabs in RPBE at its own volume raised them by 1, 5 and 19% (up to 0.65 eV), which closed under a fifth of that difference. A second search, twice as hard and from another seed, ended over 0.05 eV a cell above or below the first in 3 of 78 plain overlayers, and in 33 of 76 rebuilt layers. Those 33 differed by a median 3% of the mean reaction energy (0.04 eV), and four by over 10%. On the same structures and one k-point, VASP differed from our DFT code by a mean 0.7% in both 173 reaction energies (0.01 eV) and 100 removal energies (0.03 eV).", "lowest_structure_in_r²SCAN+rVV10": "The added atoms lie on the surface, and break none of its back bonds. Still whole: 0 of the 8 HBr.", "reaction_energies_eV (negative is downhill)": [{"reaction": "HBr(g) → HBr(surface, split or whole)", "mean_from_the_starting_surface": {"r²SCAN+rVV10": -3.35, "RPBE": -2.47, "rev-vdW-DF2": -3.12, "HSE06": -3.04}, "methods_on_its_sign": "they agree", "mean_from_4_to_8_in_the_cell": {"r²SCAN+rVV10": -3.14, "RPBE": -2.13, "rev-vdW-DF2": -2.89, "HSE06": -2.8}}], "taking_off_an_atom": {"about": "The energy to take one atom of the surface into the gas, alone or with ligands from within 5 Å. PET-MAD-S ranked up to 12 unlike atoms that have enough within that reach, mostly with only their own and the nearest others, and DFT relaxed what the easiest of those left behind. That had no further search, so each value is an upper bound on its reaction's energy in this cell. A lone atom was taken from a modified site. Bonds and moves are net changes, since a like atom can drop into the hole. Only these products were tried.", "from_this_surface": [{"leaves_as": "SiBr(g)", "its_unpaired_electrons_in_r²SCAN+rVV10": 1, "energy_eV": {"r²SCAN+rVV10": 8.28, "RPBE": 6.23, "rev-vdW-DF2": 7.67, "HSE06": 7.74}, "methods_on_the_sign": "they agree", "bonds_cut": {"C–Si": 3}, "net_bonds_gained_by_the_rest": {"C–C": 1}, "its_ligands": "It had 1 of its 1 ligand already.", "atoms_tried": 3, "largest_move_of_the_rest_Å": 1.55}, {"leaves_as": "SiBr₄(g)", "its_unpaired_electrons_in_r²SCAN+rVV10": 0, "energy_eV": {"r²SCAN+rVV10": 8.74, "RPBE": 5.53, "rev-vdW-DF2": 8.23, "HSE06": 7.75}, "methods_on_the_sign": "they agree", "bonds_cut": {"C–Si": 3, "Si–Br": 3}, "its_ligands": "It had 1 of its 4 ligands, and took 3 from other atoms.", "atoms_tried": 4, "largest_move_of_the_rest_Å": 1.14}, {"leaves_as": "CBr₄(g)", "its_unpaired_electrons_in_r²SCAN+rVV10": 0, "energy_eV": {"r²SCAN+rVV10": 11.23, "RPBE": 7.8, "rev-vdW-DF2": 10.21, "HSE06": 10.05}, "methods_on_the_sign": "they agree", "bonds_cut": {"C–Si": 3, "C–H": 1, "Si–Br": 4}, "net_bonds_gained_by_the_rest": {"Si–Si": 2, "Si–H": 1}, "its_ligands": "It had none of its 4 ligands, and took 4 from other atoms.", "atoms_tried": 2, "largest_move_of_the_rest_Å": 2.42}], "from_the_starting_surface": [{"leaves_as": "Si(g)", "its_unpaired_electrons_in_r²SCAN+rVV10": 2, "energy_eV": {"r²SCAN+rVV10": 7.31, "RPBE": 6.17, "rev-vdW-DF2": 6.78, "HSE06": 7.17}, "methods_on_the_sign": "they agree", "bonds_cut": {"C–Si": 3}, "net_bonds_gained_by_the_rest": {"C–C": 2, "C–Si": -2}, "atoms_tried": 3, "largest_move_of_the_rest_Å": 2.42, "with_the_rest_in_its_lowest_known_form": {"about": "Another calculation reached a lower structure of the remaining atoms, by taking SiS off the surface with added S (1 in the cell). Getting there from this one may take several hops, which weren't calculated.", "energy_eV": {"r²SCAN+rVV10": 7.08, "RPBE": 5.91, "rev-vdW-DF2": 6.54, "HSE06": 6.98}}}]}, "the_modified_layer": {"about": "All in r²SCAN+rVV10, as means over each group. For the surface's own atoms, two numbers are the values before and after the modification. Bonds are judged by distance. A back bond joins two of the starting surface's atoms, other than H and terminal groups, and counts as broken once it's 25% longer or another atom has gone into it. ICOHP (more negative for a stronger covalent bond, and not a bond energy) and the bond order ICOBI come from our DFT code's own, still provisional projection, and compare only between bonds of the same elements. Bader's charges are left out where their basins are in doubt. Löwdin's depend on the projection, and show only trends.", "added_atoms": [{"atoms": "8 Br, bonded to 1 Si", "height_over_those_Å": 2.07, "Bader_charge_e": -0.7, "Löwdin_charge_e": -0.18, "Br–Si": {"length_Å": 2.241, "ICOHP_eV": -6.49, "ICOBI": 0.88}}, {"atoms": "8 H, bonded to 1 C", "height_over_those_Å": 0.9, "Bader_charge_e": 0.09, "Löwdin_charge_e": 0.22, "H–C": {"length_Å": 1.095, "ICOHP_eV": -8.03, "ICOBI": 0.86}}], "lowest_and_highest_added_atom_over_the_starting_top_Å": [0.78, 2.09], "mean_distance_to_the_nearest_like_added_atom_Å": {"H": 3.11, "Br": 3.36}, "the_surface's_atoms": [{"atoms": "8 C, bonded to 1 H of the added atoms", "rise_Å": -0.07, "Bader_charge_e": [-2.76, -2.27], "change_of_Löwdin_charge_e": 0.05, "back_bonds_an_atom": {"before": 3.0, "kept": 3.0}, "kept_back_bonds": {"to": "Si", "length_Å": [1.793, 1.847], "ICOHP_eV": [-8.61, -7.4], "ICOBI": [1.032, 0.842]}}, {"atoms": "8 Si, bonded to 1 Br of the added atoms", "rise_Å": 0.21, "Bader_charge_e": [2.75, 2.87], "change_of_Löwdin_charge_e": -0.09, "back_bonds_an_atom": {"before": 3.0, "kept": 3.0}, "kept_back_bonds": {"to": "C", "length_Å": [1.792, 1.858], "ICOHP_eV": [-8.54, -7.21], "ICOBI": [1.036, 0.838]}}], "broken_back_bonds_in_the_cell": 0}, "levels_eV": {"about": "The edges are the highest filled and lowest empty levels on the mesh, from the vacuum over the top face. The whole slab's are often states of its untreated back, so the upper half's take only levels with a third or more of their weight above about the starting slab's middle, and can jump by 1 eV or more as a level crosses that share. They are a thin slab's, which may be surface states, and aren't the bulk's ionisation energy or electron affinity.", "edges": {"r²SCAN+rVV10": {"before": {"whole_slab": [-5.64, -4.63], "upper_half": [-5.64, -4.63]}, "after": {"whole_slab": [-6.13, -4.82], "upper_half": [-6.5, -3.37]}}, "HSE06": {"before": {"whole_slab": [-5.95, -4.39], "upper_half": [-5.95, -4.39]}, "after": {"whole_slab": [-6.54, -4.66], "upper_half": [-6.92, -3.19]}}}, "rise_of_the_vacuum_level_over_the_held_atoms'_potential": {"r²SCAN+rVV10": 0.35, "RPBE": 0.32, "rev-vdW-DF2": 0.25, "HSE06": 0.43}}, "other_structures": {"others_that_r²SCAN+rVV10_relaxed_to_within_0.01_to_0.2_eV_a_cell": 0, "some_with_other_sites_or_bonds (which needn't be the next lowest)": [{"r²SCAN+rVV10_energy_above_this_one_eV_a_cell": 1.87, "added_atoms": "8 H bonded to 1 C; 7 Br bonded to 1 Si; 1 Br bonded to 2 Si. Broken bonds of the surface's own: 1."}]}, "structure": {"about": "Relaxed in r²SCAN+rVV10, in Cartesian Å, and without its 64 deepest atoms.", "cell": [[10.652, 0.0, 0.0], [0.0, 10.068, 0.0], [0.0, 0.0, 29.0]], "added": ["Br 4.91 5.54 13.38", "Br 0.42 0.51 13.38", "Br 10.24 5.54 13.38", "Br 5.74 0.51 13.38", "Br 2.75 2.98 13.25", "Br 8.07 2.98 13.25", "Br 7.91 8.02 13.25", "Br 2.59 8.02 13.25", "H 4.86 7.83 12.09", "H 10.19 7.83 12.09", "H 5.80 2.80 12.09", "H 0.47 2.80 12.09", "H 3.04 0.28 12.07", "H 7.62 5.31 12.07", "H 8.36 0.28 12.07", "H 2.29 5.31 12.07"], "others": ["Si 5.40 5.00 11.25", "Si 10.58 10.03 11.25", "Si 0.08 5.00 11.25", "Si 5.26 10.03 11.25", "Si 3.58 2.48 11.23", "Si 8.90 2.48 11.23", "Si 7.08 7.51 11.23", "Si 1.76 7.51 11.23", "C 5.29 3.16 11.18", "C 10.62 3.16 11.18", "C 5.37 8.19 11.18", "C 0.04 8.19 11.18", "C 7.11 5.66 11.17", "C 8.87 0.63 11.17", "C 3.54 0.63 11.17", "C 1.79 5.66 11.17", "C 4.46 5.65 9.75", "C 6.20 0.62 9.75", "C 9.78 5.65 9.75", "C 0.88 0.62 9.75", "C 2.67 8.17 9.73", "C 2.66 3.14 9.73", "C 8.00 8.17 9.73", "C 7.99 3.14 9.73", "Si 6.22 2.51 9.71", "Si 0.89 2.51 9.71", "Si 4.44 7.54 9.71", "Si 9.77 7.54 9.71", "Si 2.64 10.05 9.70", "Si 2.69 5.02 9.70", "Si 8.02 5.02 9.70", "Si 7.97 10.05 9.70", "Si 10.64 10.06 8.19", "Si 0.02 5.02 8.19", "Si 5.31 10.06 8.19", "Si 5.34 5.02 8.19", "Si 1.78 7.54 8.19", "Si 3.55 2.50 8.19", "Si 7.10 7.54 8.19", "Si 8.88 2.50 8.19", "C 1.79 5.65 8.17", "C 3.54 0.61 8.17", "C 7.12 5.65 8.17", "C 8.87 0.61 8.17", "C 5.33 3.14 8.17", "C 0.00 8.17 8.17", "C 0.00 3.14 8.17", "C 5.33 8.17 8.17"]}, "run_times": ["r²SCAN+rVV10 relaxation of the starting surface in our DFT code, with other functionals' single points (112 atoms): 855 s on 16 vCPUs (Intel Xeon).", "r²SCAN+rVV10 relaxations of a gas in our DFT code, with other functionals' single points, 5 runs (1 to 5 atoms): 101 to 578 s each on 8 vCPUs (AMD EPYC, Intel Xeon).", "relaxations with the treatment undone, on the learned potential PET-MAD-S (1.6): 21 s on 16 vCPUs (AMD EPYC 9755).", "r²SCAN+rVV10 relaxations of the surfaces that products leave behind, in our DFT code, with other functionals' single points, 2 runs (111 to 123 atoms): 4,092 to 5,033 s each on 16 vCPUs (AMD EPYC, Intel Xeon).", "HSE06 single points in our DFT code, from r²SCAN+rVV10's states, 2 runs (112 to 128 atoms): 55 to 115 s each on one H100.", "basin hopping on the learned potentials PET-MAD-XS and PET-MAD-S (1.6), 3 runs (128 atoms): 2,822 to 3,260 s each on 16 vCPUs (AMD EPYC, Intel Xeon).", "r²SCAN+rVV10 relaxations of a coverage's candidates in our DFT code, with other functionals' single points (128 atoms): 2,167 s on 16 vCPUs (Intel Xeon 6975P-C).", "relaxations with a learned potential, and not DFT, 2 runs (128 atoms): 1 to 2 s each on one shared H100.", "a look for atoms to remove, on the learned potential PET-MAD-S (1.6): 63 s on 16 vCPUs (AMD EPYC 9755)."]}